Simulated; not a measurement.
{"formula": "TiO2", "space_group": "P4_2/mnm", "property": "point defect", "of": {"defect": "interstitial Al"}, "method": {"name": "DD-RSH-CAM supercell at one k-point, with the atoms relaxed from where r²SCAN left them after a search in PBEsol, and corrected for its size, with r²SCAN's changes of energy in a larger supercell of 192 atoms", "program": "VASP 6.6.1, with our DFT code for the band gap and the permittivities, and pydefect 0.10.1 for the correction", "known_error": "This sort of defect wasn't checked systematically, but donors' levels deeper than 0.1 eV were 0.4 eV from measured ones on average, and anion vacancies' 0.2 eV; those tests had no larger supercell and no relaxation in the hybrid. This method failed a later check on impurities of many sorts, though it would have passed without the cases in Ge. It missed 6 of 24 measured levels, and we allowed at most a fifth. With each missed one put at a band edge, it was off by 19% of the gap on average, and a guess of mid-gap by 28%. That leaves out 82 more, which it hadn't settled or hadn't been run for. Of the 17 in hosts other than Ge it missed 3, and was off by 14%, against that guess's 25%."}, "notes": ["Each charge's spin was chosen at a k-point that splits degenerate levels, and in PBEsol unless another came close there, so a higher one may be the true one. Only its likeliest places were calculated, so a lower one may have been missed. Only the nearest neighbours are listed, so longer bonds may be left out.", "The remaining notes are on the crystal's structure and ground state.", "A real form can lie above another if it is made at high pressure or temperature. DFT can also misrank two forms, as r²SCAN puts rutile above anatase, and hcp Co above bcc.", "The gap in r²SCAN is typically 20 to 30% too narrow, by our tests."], "caution": "Some of these results are doubtful; see the notes after them.", "values": {"host_band_gap_eV": 4.07, "stable_charges": null, "transition_levels": [{"charges": "+3/+2", "above_valence_band_eV": 3.12, "below_conduction_band_eV": 0.95}, {"charges": "+2/+1", "above_valence_band_eV": null, "below_conduction_band_eV": null}, {"charges": "+1/0", "above_valence_band_eV": null, "below_conduction_band_eV": null}], "capture_of_a_carrier": {"charge_before": 2, "captures": "hole", "zero_phonon_line_eV": 3.12, "relaxation_energy_eV": 1.02, "mean_phonon_energy_meV": 83, "huang_rhys_factor": 12.2, "classical_barrier_to_nonradiative_capture_eV": 1.08, "emission_peak_if_radiative_eV": 2.1, "emission_width_at_300_K_eV": 0.71}}, "structure": {"cell": {"a": 4.597, "c": 2.954}, "sites": [["Ti", "2a", 0, 0, 0], ["O", "4f", 0.3046, 0.3046, 0]], "relaxed_in": "r²SCAN", "starting_structure": "a measured one from the Crystallography Open Database"}, "ground_state": {"method": "r²SCAN", "program": "our DFT code", "energy_above_hull_meV_per_atom": 14, "magnetic_order": "none"}, "notes_on_the_results": {"notes": ["Charges from +3 to +1 were calculated, in a supercell of 78 atoms whose images lie 9.7 Å apart. There, at one mean-value k-point, away from Γ, VASP relaxed eight defect structures with PBEsol, and then, with r²SCAN, the best at each charge that the defect held. A relaxation stops, often at its first step in the second functional, once it is predicted to gain under 4 meV more in the first or 8 meV in the second, and that gain is counted. One that runs out of steps may have up to 50 meV left. The size correction (after Kumagai and Oba) uses a static permittivity of over 200.", "VASP then relaxed the perfect cell and two of the defect's structures in DD-RSH-CAM, on the same lattice. The perfect cell's atoms moved by up to 0.01 Å, which gained 0.06 eV, and the defect's structures were given the same moves beforehand. The valence-band top is the perfect cell's highest level, moved by r²SCAN's step from its k-point to the true top. The gap of 4.07 eV is DD-RSH-CAM's by our DFT code on r²SCAN's structure, plus the 0.02 eV by which relaxing widened it at the cell's k-point. DD-RSH-CAM's share of exact exchange falls from 100% at short range to 14% at long range, which is the inverse of the crystal's electronic permittivity, and is half way between at 0.3 Å. Where a band edge is made of d levels whose shell isn't full, DD-RSH-CAM's gap can be far too wide: by 1 to 3 eV in the monoxides from MnO to NiO (Liu et al., 2020, J. Phys.: Condens. Matter 32, 015502). In our tests it is 0.7 eV too wide in TiO₂, whose shell is empty, and in LiCoO₂, whose cobalt has no moment, it is 6.5 eV where HSE06 gives 4.2.", "With r²SCAN, VASP also relaxed the states that are stable or nearly so in a larger supercell, of 192 atoms whose images lie 13.0 Å apart, and corrected them likewise. That changed their energies by +0.08 eV at +3 and +0.07 eV at +2. DD-RSH-CAM wasn't run in that cell, and its energies at those charges are given the same changes.", "As the Fermi level rises through the gap, the defect's charge seems to go from +3 to +2, then +1, then 0. (+3/+2) lies 3.12 eV above the valence-band top and 0.95 eV below the conduction-band bottom. (+2/+1) isn't settled: at a charge of +1, a further electron may well be held like the one before it, but this method can't show by how much. (+1/0) isn't settled: at a charge of +1, a further electron may well be held like the one before it, but this method can't show by how much. It isn't known whether the defect can turn negative.", "Counting from the valence-band top, the study from r²SCAN's energies, in HSE06's gap of 3.4 eV, has (+3/+2) at 3.21 eV; (+2/+1) not settled; (+1/0) not settled. That puts (+3/+2) 0.17 eV below HSE06's conduction-band bottom. That study's energy at a charge of +2 isn't plain r²SCAN's, whose self-interaction tends to spread a carrier. The trapped electron's energy is taken from its orbital, as calculated in the same structure without that carrier. Not all of that study's levels are settled.", "At a charge of +3, it has 6 O at 1.76 to 1.97 Å. At a charge of +2, with one unpaired electron and 92% of the atoms' spin on one Ti, it has 6 O at 1.77 to 1.97 Å.", "The defect's own relaxation in DD-RSH-CAM gained 0.09 eV at +3 and 0.20 eV at +2.", "At a charge of +2 the defect can capture a hole from the valence-band top, which frees 3.12 eV. The atoms then move, by 1.3 amu^½ Å in mass-weighted distance, and give 1.02 eV to phonons, so the emission peaks at 2.10 eV. Of that relaxation, 0.29 eV is the correction for the cell's size, mostly for the ions' polarisation beyond it. The motion and its forces are only those within the cell. By the forces that set off that motion, the phonons' mean energy is 83 meV, and so the Huang–Rhys factor is 12. That makes the band 0.69 eV wide at half its height in the cold, and 0.71 eV at 300 K. The two states' parabolas cross 1.1 eV up, which is the classical barrier to capture without light. Any error in DD-RSH-CAM's gap passes into these energies. Stiff modes rule the phonons' mean energy, so the Huang–Rhys factor is a lower bound. This hybrid's light wasn't checked against measurement.", "This defect has no settled list of stable charges in HSE06 or DD-RSH-CAM, so the functionals aren't compared on those, or on whether it has donor or acceptor levels. The one level that can be compared is (+3/+2): r²SCAN, HSE06 and DD-RSH-CAM put it 95%, 92% and 77% of the way up their gaps, and differ by 18% of the gap. Levels that aren't settled in r²SCAN, HSE06 or DD-RSH-CAM are left out of this comparison, and the functionals may differ more on those. These results aren't independent: each hybrid starts from r²SCAN's structures and spins and tries no other charge, and r²SCAN takes HSE06's band edges.", "The remaining notes are on the crystal's structure and ground state.", "The crystal lies 14 meV per atom above another structure of this formula, a measured one (COD 7206075) in space group I4_1/amd."]}, "run_times": {"this_property": ["Our DFT code, r²SCAN DFPT permittivity and Born charges with their ground state (6 atoms, 216 k-points, further k-points of its own for the field's response): 11 s on 4 vCPUs (AMD EPYC).", "Our DFT code, RPA@r²SCAN dielectric matrix at one q-point with its ground state (6 atoms, 8 k-points, 560 empty bands, 150 eV screening cutoff): 6 s on 4 vCPUs (AMD EPYC).", "Our DFT code, DD-RSH-CAM single point (6 atoms, 200 k-points): 11 s on 16 vCPUs (AMD EPYC).", "Our DFT code, DD-RSH-CAM's screened stand-in single point with band energies (6 atoms, 200 k-points, bands at 3 k-points): 23 s on 16 vCPUs (AMD EPYC).", "Our DFT code, r²SCAN single point (6 atoms, 144 k-points): 5 s on 4 vCPUs (AMD EPYC).", "Our DFT code, HSE06 single point with band energies (6 atoms, 200 k-points, bands at 3 k-points): 17 s on 16 vCPUs (AMD EPYC).", "Our DFT code, r²SCAN single point with band energies (6 atoms, 490 k-points, bands at 4 k-points): 9 s on 4 vCPUs (Intel Xeon).", "Our DFT code, r²SCAN DFPT Γ-point phonons, permittivity and Born charges with their ground state (6 atoms, 216 k-points, further k-points of its own for the field's response): 23 s on 4 vCPUs (AMD EPYC).", "Our DFT code, r²SCAN DFPT Γ-point phonons with their ground state (6 atoms, 882 k-points): 14 s on 16 vCPUs (AMD EPYC).", "pydefect, finite-size charge corrections, 21 runs: 1 to 4 s each on 4 vCPUs (AMD EPYC), summing to 50 s.", "Its runs, timed or not, include those on the perfect crystal, and the semilocal search for the defect's structures."]}}